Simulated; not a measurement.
{"formula": "CuBrCl", "space_group": "Cm", "property": "relaxed structure and formation energy", "method": {"name": "r²SCAN+U+rVV10 (U = 3 eV on Cu)", "program": "dft", "known_error": "On oxides, oxysalts and halides of mono- and divalent Cu in our tests, each left out of the fit of its elements' energies, it missed measured formation enthalpies by 0.02 eV per atom on average. Its competing phases and elements may have used any of our builds. Put on one zero, their energies agreed within 0.13 meV per atom in nine of ten, but about one magnetic run in fifty ended in another state."}, "notes": ["A learned potential took the relaxation's first steps, and DFT finished it. No distortion of lower symmetry was looked for, except any that an order of spins or orbitals brings, so the crystal may be unstable against one.", "The hull is built from a list of measured and predicted phases of these elements, in the same method. Most of those were relaxed by a learned potential and then loosely by DFT, which in a few left the potential's cell as it was.", "The energies of the metals with a U, and of O₂, F₂ and Cl₂, each have a shift that is fitted to measured formation enthalpies.", "The formation energy is relative to Cu's fitted energy, solid Br₂ and Cl₂'s fitted energy.", "Its gap is called direct or indirect in the zone of the magnetic cell, which is 4 times as large as the crystal's primitive cell and folds its bands.", "In our tests on five chlorides and bromides, the gap in r²SCAN with a U was up to 1.5 eV too narrow.", "r²SCAN+U+rVV10 can choose the wrong magnetic order, or give one to a crystal that really has none."], "caution": "Some of these results are doubtful; see the notes after them.", "structure": {"cell": {"a": 6.931, "b": 3.385, "c": 6.906, "beta": 121.49}, "sites": [["Cu", "2a", 0, 0, 0], ["Br", "2a", 0.4939, 0, 0.7476], ["Cl", "2a", 0.5084, 0, 0.2278]], "relaxed_in": "r²SCAN+U+rVV10 (U = 3 eV on Cu)", "before_relaxation": {"source": "a calculated one from the Open Quantum Materials Database", "space_group": "Cm", "cell": {"a": 7.419, "b": 3.384, "c": 6.957, "beta": 119.77}, "sites": [["Cu", "2a", 0, 0, 0], ["Br", "2a", 0.4912, 0, 0.7478], ["Cl", "2a", 0.5088, 0, 0.2246]]}}, "values": {"formation_energy_eV_per_atom": -0.598, "energy_above_hull_meV_per_atom": 5, "band_gap_eV": 1.13, "gap_is_direct": false, "least_direct_gap_eV": 1.17, "density_g_per_cm3": 4.3, "volume_Å3_per_atom": 23.02, "magnetic_order": "antiferromagnetic", "kind_of_order_is_decided_in_this_method": true, "net_moment_μB_per_formula_unit": 0.0, "dimensions_of_bonding": 2, "is_polar": true, "nearest_neighbours_Å": {"Cu–Cl": 2.29, "Cu–Br": 2.41}, "neighbours": {"Cu": "3 Cl (2 at 2.29 and 1 at 3.02 Å) and 3 Br (2 at 2.41 and 1 at 2.99 Å) [CuCl₃Br₃ octahedron, uneven bonds, angles 87 to 95°]", "Br": "3 Cu (2 at 2.41 and 1 at 2.99 Å, the nearest two 89° apart)", "Cl": "3 Cu (2 at 2.29 and 1 at 3.02 Å, the nearest two 95° apart)"}, "shortest_distances_of_other_pairs_Å": {"Cu–Cu": 3.38}, "lowest_mixture_of_other_formulas": [{"formula": "CuBr2", "space_group": "C2/m", "share_of_atoms": 0.5, "formation_energy_eV_per_atom": -0.451, "structure_is_from": "the Materials Project"}, {"formula": "CuCl2", "space_group": "C2/m", "share_of_atoms": 0.5, "formation_energy_eV_per_atom": -0.754, "structure_is_from": "the Materials Project"}], "energy_above_that_mixture_meV_per_atom": 5}, "notes_on_the_results": {"notes": ["Through its 3 Br and 3 Cl, Cu shares edges with 6 Cu.", "The strongest bonds, judged by their lengths, form layers, and the shortest contact between those is Br–Cl at 3.64 Å.", "Another structure of this formula, one from Alexandria in space group P-1, lies 1 meV per atom below the crystal, which counts as a tie, and its volume is about 2% larger.", "In its magnetic order, a distortion shifts atoms by up to 0.01 Å, which is averaged out in the structure that is given. Before that averaging, half of Cu has 3 Cl (2 at 2.29 and 1 at 3.03 Å) and half has 3 Cl (2 at 2.29 and 1 at 3.00 Å).", "Occupations of the d shells' natural orbitals, out of 1 for each spin, with U = 3 eV on Cu: Cu, majority 1.00 × 3, 0.99 × 2 and minority 1.00 × 3, 0.99, 0.53.", "The electrons with a U may settle in several states, and this is the lowest that a search found in this cell."]}, "run_times": {"relaxation_and_ground_state": ["The learned potential PET-MAD, first guess at the structure, which DFT may not use (3 atoms): 11 s on 4 vCPUs (Intel Xeon).", "r²SCAN+U+rVV10 single point, 20 runs: from 5 s (3 atoms, 192 k-points, light settings) to 21 s (3 atoms, 648 k-points, spin-polarised) on 4 vCPUs, summing to 3.5 min.", "r²SCAN+U+rVV10 single point, 5 runs (spin-polarised, light settings): from 5 s to 11 s (both of those: 12 atoms, 48 k-points) on 16 vCPUs, summing to 41 s.", "r²SCAN+U+rVV10 search for the lowest filling of the orbitals, 2 runs (spin-polarised, light settings): 10 s (3 atoms, 48 k-points) and 20 s (12 atoms, 12 k-points) on 4 vCPUs (Intel Xeon).", "r²SCAN+U+rVV10 relaxation, 6 runs (spin-polarised): from 13 s (3 atoms, 864 k-points, 2 steps) to 57 s (3 atoms, 288 k-points, 7 steps) on 16 vCPUs, summing to 2.6 min.", "r²SCAN+U+rVV10 single point with band energies, 3 runs (12 atoms, 216 k-points, spin-polarised): from 19 s (bands at 30 k-points) to 32 s (bands at 155 k-points) on 16 vCPUs (AMD EPYC), summing to 75 s.", "Together these used 89 vCPU-minutes."]}}